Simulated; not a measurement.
{"formula": "SrAl3Si", "space_group": "I4mm", "property": "Bader charges", "method": {"name": "r²SCAN, with Bader's analysis of the density", "program": "our DFT code", "known_error": "In our tests on over 100 crystals, our DFT code's and VASP's mean charges of an element differed by 0.01 e in the median, and by about 0.3 e at most, in perchlorates, where our DFT code's match a calculation with all the electrons."}, "notes": ["Sites are numbered by element in the order of the structure's list, and are given only where an element's atoms differ by 0.05 e or more.", "A Bader charge is not an oxidation state: in a salt it's usually smaller, and in an alloy it also counts how the atoms share the space.", "Our own script averages the atoms' charges, and gives any maximum of the density on a bond between two like atoms of a non-metal or metalloid to those atoms.", "Electrons between the atoms, as in an electride, count as an atom's unless the density has a maximum there."], "structure": {"cell": {"a": 4.461, "c": 10.66}, "sites": [["Sr", "2a", 0, 0, 0], ["Al", "2a", 0, 0, 0.3785], ["Al", "4b", 0, 0.5, 0.2452], ["Si", "2a", 0, 0, 0.6186]], "relaxed_in": "r²SCAN", "starting_structure": "a calculated one from the Alexandria database"}, "values": {"mean_charges_e": {"Sr": 1.34, "Al": 0.36, "Si": -2.42}, "charges_of_unlike_sites_e": {"Al1": -0.09, "Al2": 0.58}, "mean_basin_volumes_Å3": {"Sr": 19.2, "Al": 17.6, "Si": 34.0}}, "ground_state": {"method": "r²SCAN", "program": "our DFT code", "energy_above_hull_meV_per_atom": 51, "magnetic_order": "none"}, "run_times": {"this_property": ["Our DFT code, r²SCAN single point with Bader charges (5 atoms, 864 k-points): 17 s on 4 vCPUs (AMD EPYC)."]}}